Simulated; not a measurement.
{"formula": "AgCuCdGeS4", "space_group": "Pmn2_1", "property": "random alloy", "of": {"alloy": "(Ag1-xCux)2CdGeS4", "x": 0.5}, "method": {"name": "r²SCAN on a special quasirandom cell of 96 atoms, at 0 K and without the entropy of mixing; the gap is HSE06's without spin–orbit coupling, self-consistent on one k-point, plus what a dense mesh adds in the end members, and with degenerate band edges averaged", "program": "The DFT code, and icet 4.0 for the arrangement", "known_error": "In our tests on 80 compounds of Cu or Ag, HSE06 missed the measured gap by 0.35 eV on average, and was usually too narrow; in 15 alloys, mostly of tetrahedral semiconductors, its bowing was 0.2 eV off on average."}, "notes": ["The distances are means over each shared site's 4 nearest atoms.", "The formation energy is relative to fcc Ag, fcc Cu, hcp Cd, diamond Ge and orthorhombic S₈.", "Our list of phases has no other structure of this formula, so none was compared."], "values": {"band_gap_eV": 1.61, "band_gap_with_spin_orbit_eV": 1.6, "gap_type": "direct", "valence_top_at": "Γ", "conduction_bottom_at": "Γ", "bowing_at_this_x_eV": 0.44, "end_members_gaps_in_this_structure_eV": {"Ag2CdGeS4": 1.76, "Cu2CdGeS4": 1.68}, "mixing_energy_meV_per_atom": 9.7, "interaction_parameter_eV_per_shared_site": 0.155, "formation_energy_eV_per_atom": -0.473, "density_g_per_cm3": 4.72, "volume_Å3_per_atom": 21.32, "volume_above_vegards_law_percent": -0.2, "mean_nearest_neighbour_distances_Å": {"Ag–S": 2.52, "Cu–S": 2.32}}, "structure": {"cell": {"a": 7.793, "b": 6.767, "c": 6.467}, "sites": [[{"Ag": 0.5, "Cu": 0.5}, "4b", 0.2469, 0.1735, 0], ["Cd", "2a", 0, 0.3488, 0.4903], ["Ge", "2a", 0, 0.6754, 0.9907], ["S", "2a", 0, 0.3607, 0.8852], ["S", "2a", 0, 0.6931, 0.3363], ["S", "4b", 0.2305, 0.8368, 0.8702]], "relaxed_in": "r²SCAN", "starting_structure": "one between the relaxed Ag2CdGeS4 and Cu2CdGeS4, both begun in the structure of Ag2CdGeS4, which is a calculated one from the Materials Project"}, "ground_state": {"method": "r²SCAN", "program": "dft", "energy_above_hull_meV_per_atom": 10}, "notes_on_the_results": {"notes": ["The structure is the supercell's average, in Ag2CdGeS4's symmetry, and the atoms lie up to 0.27 Å from its sites. A learned potential took the relaxation's first steps, and DFT finished it."]}, "run_times": {"this_property": ["r²SCAN single point, 9 runs (16 atoms): from 41 s (120 k-points) to 2.1 min (36 k-points, spin-polarised) on 4 vCPUs, summing to 9.0 min.", "r²SCAN relaxation, 3 runs: from 24 s (16 atoms, 36 k-points, 6 steps) to 21 min (96 atoms, 2×2×2 k-mesh, 5 steps) on 16 vCPUs, summing to 23 min.", "r²SCAN relaxation, 2 runs (16 atoms): 67 s (36 k-points, 2 steps) and 3.6 min (3×3×3 k-mesh, 7 steps) on 4 vCPUs (Intel Xeon).", "r²SCAN single point with band energies, 3 runs: from 21 s (16 atoms, 36 k-points, bands at 66 k-points) to 71 s (96 atoms, 1 k-point, bands at 1 k-point) on 16 vCPUs, summing to 2.3 min.", "r²SCAN single point with band energies, 4 runs (16 atoms): from 19 s (36 k-points, bands at 4 k-points) to 55 s (72 k-points, bands at 4 k-points) on 4 vCPUs, summing to 1.9 min.", "The learned potential PET-MAD, first guess at the structure, which DFT may not use (16 atoms): 17 s on 4 vCPUs (AMD EPYC).", "The learned potential PET-MAD, relaxations of the shaken end members, with the choice of their supercell (96 atoms): 74 s on 4 vCPUs (AMD EPYC).", "HSE06 single point with band energies, 4 runs (16 atoms, bands at 1 k-point): from 2.8 min (6 k-points) to 3.1 min (54 k-points) on 16 vCPUs (Intel Xeon), summing to 12 min.", "icet and the learned potential PET-MAD, search for a special quasirandom structure, and its relaxation to start DFT from (96 atoms): 3.7 min on 4 vCPUs (AMD EPYC).", "r²SCAN+SOC single point with band energies, 2 runs (16 atoms, 6 k-points, bands at 1 k-point): 2.6 min each on 4 vCPUs (Intel Xeon).", "HSE06 single point with unfolded bands (96 atoms, 1 k-point, bands at 1 k-point): 18 min on 32 vCPUs (AMD EPYC).", "Together these used 21 vCPU-hours.", "Its runs, timed or not, include those on its pure end members."]}}